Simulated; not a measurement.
{"formula": "Ba3Sr2Bi3", "space_group": "P6_3/mcm", "property": "magnetic ground state among collinear orders", "method": {"name": "r²SCAN+rVV10", "program": "dft", "known_error": "On insulators without a U in our tests, it told rightly whether a magnet has a net moment or is an antiferromagnet in 124 of 135, missed measured ordered moments by 0.4 μB on average, and gave an order to 9 of 22 that really have none. Its competing phases and elements may have used any of our builds. Put on one zero, their energies agreed within 0.13 meV per atom in nine of ten, but about one magnetic run in fifty ended in another state."}, "notes": ["The moments are spins alone, and a site's is that within a sphere whose radius is about 0.4 of its atom's shortest bond.", "The values leave out spin–orbit coupling.", "The ground state's band edges weren't searched for again with spin–orbit coupling, so its gap with that may be too wide. The ground state's two gaps alone don't show whether spin–orbit coupling has inverted the bands.", "Without spin–orbit coupling, the gap in r²SCAN+rVV10 of a compound of Pb, Bi or Po can be far wider than the real one, as it is in PbTe and Bi₂Te₃.", "With spin–orbit coupling a gap in r²SCAN+rVV10 is usually too narrow, unless the bands are inverted, so it needn't be nearer the real one than the gap without."], "caution": "Some of these results are doubtful; see the notes after them.", "structure": {"cell": {"a": 10.013, "c": 7.624}, "sites": [["Ba", "6g", 0.2539, 0, 0.25], ["Sr", "4d", "1/3", "2/3", 0], ["Bi", "6g", 0.6062, 0, 0.25]], "relaxed_in": "r²SCAN+rVV10", "starting_structure": "a calculated one from the Alexandria database"}, "values": {"magnetic_order": "antiferromagnetic", "kind_of_order_is_decided_in_this_method": true, "net_moment_μB_per_formula_unit": 0.0, "site_moments_μB": {"Ba": [0.06, -0.06, 0.0]}, "list_of_orders": [{"order": "the ground state's order (spins opposed in 2/3 of the Ba–Ba pairs at 6.58 Å)", "energy_meV_per_magnetic_atom": -5.2}, {"order": "spins opposed in 2/3 of the Ba–Ba pairs at 6.24 Å and 2/3 at 6.58 Å", "energy_meV_per_magnetic_atom": -4.2}, {"order": "an opposed order", "energy_meV_per_magnetic_atom": -1.6}, {"order": "parallel spins", "energy_meV_per_magnetic_atom": 0}]}, "ground_state": {"method": "r²SCAN+rVV10", "program": "dft", "energy_above_hull_meV_per_atom": 7}, "notes_on_the_results": {"notes": ["By their coarse meshes of k-points, the list's energies can be several meV off.", "Spins are parallel out to 4.40 Å, and opposed in 2/3 of the Ba–Ba pairs at 6.58 Å and in all at 7.62 Å. Each spin is spread over several atoms or lies between them. The spin density's absolute value adds up to 0.89 μB per formula unit, and the moments within atomic spheres, without their signs, to 0.10. The state that counts as parallel spins has a net moment of 1.00 μB per formula unit.", "This is the lowest state found from 14 collinear starts. The list's distances and energies, per magnetic atom, are from rougher runs with fewer k-points, on the structure relaxed from parallel spins. With the two compared states relaxed and with the full k-points, this state lies 4.6 meV per magnetic atom below parallel spins. Most of the moment lies outside the spheres of the atoms that count as magnetic, so these energies aren't couplings between those atoms' spins. The list leaves out the starts that lost their opposed spins, or that were compared only on other k-points. On the structure relaxed from parallel spins, this order lies 4.5 meV per magnetic atom below them with the full k-points, and 4.4 below them with a finer mesh. The atoms that count as magnetic here are half of the Ba."]}}